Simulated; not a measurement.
{"formula": "LiMgPO4", "space_group": "Pnma", "property": "Bader charges", "method": {"name": "r²SCAN, with Bader's analysis of the density", "program": "our DFT code", "known_error": "In our tests on over 100 crystals, our DFT code's and VASP's mean charges of an element differed by 0.01 e in the median, and by about 0.3 e at most, in perchlorates, where our DFT code's match a calculation with all the electrons."}, "notes": ["A Bader charge is not an oxidation state: in a salt it's usually smaller, and in an alloy it also counts how the atoms share the space.", "Our own script averages the atoms' charges, and gives any maximum of the density on a bond between two like atoms of a non-metal or metalloid to those atoms.", "The remaining notes are on the crystal's structure and ground state.", "The gap in r²SCAN is typically 20 to 30% too narrow, by our tests."], "values": {"mean_charges_e": {"Li": 0.91, "Mg": 1.78, "P": 3.87, "O": -1.64}, "mean_basin_volumes_Å3": {"Li": 3.0, "Mg": 4.8, "P": 2.7, "O": 14.8}}, "structure": {"cell": {"a": 10.118, "b": 5.891, "c": 4.679}, "sites": [["Li", "4a", 0, 0, 0], ["Mg", "4c", 0.2226, 0.25, 0.4821], ["P", "4c", 0.4057, 0.25, 0.9165], ["O", "4c", 0.0478, 0.25, 0.7012], ["O", "4c", 0.3996, 0.25, 0.242], ["O", "8d", 0.1658, 0.5432, 0.2791]], "relaxed_in": "r²SCAN", "starting_structure": "a measured one from the Crystallography Open Database"}, "ground_state": {"method": "r²SCAN", "program": "our DFT code", "energy_above_hull_meV_per_atom": 0, "magnetic_order": "none"}, "run_times": {"this_property": ["Our DFT code, r²SCAN single point with Bader charges (28 atoms, 144 k-points): 15 s on 16 vCPUs (AMD EPYC)."]}}